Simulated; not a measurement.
{"what": "The passage of one Ga atom through monolayer 1H-WS₂ with no defect.", "series": ["Metals through monolayer 1H-WS₂ with no defect (the metal changes)", "Ga through openings in monolayer 1H-WS₂ (the opening changes)", "Ga through sheets with no defect (the sheet changes)"], "method": "Plane-wave PAW DFT in our DFT code, with a smooth cutoff about 360 eV, Gaussian smearing of 0.01 eV, a dipole correction and a search for lower electronic states at each minimum and top. Structures, and every value that names no other method, are from r²SCAN+rVV10 on Γ alone, at its own lattice constant. The values of HSE06+rVV10, rev-vdW-DF2, RPBE are single points at those structures, and not their own minima or saddles. HSE06's rVV10 has our DFT code's own fitted damping. RPBE has no dispersion. Each value under energies includes the change that r²SCAN+rVV10 gave on a Γ-centred 3×3 k-mesh. The periodic cell is neutral, with one guest, and the sheet free-standing, with no substrate, metal film or field. Energies are static, with no zero-point or thermal terms, and with collinear spin and no spin–orbit coupling.", "search": "The learned potential PET-MAD-S 1.6 proposed the structures: it dropped the atom on up to ten spots of each face (or of one, where they're alike) and put it at 16 random places in the sheet, all within 2.4 Å of the cell's middle, and relaxed 7 ways through, of which 3 had their minima relaxed in DFT. The minima and tops given here were then relaxed in r²SCAN+rVV10, with every atom free and the cell fixed, the tops by a climbing elastic band. The atom was also dropped on any of the usual sites that those lacked in r²SCAN+rVV10 itself. The path is the lowest over all those hops, which may be joined through copies by symmetry. Hops that looked far lower than the highest weren't climbed. No path was tried on which the atom stays behind in place of one of the sheet's, so a lower route may exist.", "lab_check": "The barriers are unchecked, as we found no measured one for a metal's passage through a known opening. Against related measurements, mostly on supported sheets or bulk crystals, r²SCAN+rVV10 missed two of our marks. Taking a top under the free atom's energy plus 0.3 eV as passable, it gave 4 of 5 reported outcomes (3 of them inferred with DFT's help), but not the only one that was blocked, Au at bilayer silica. For K on graphene it gave a binding 46% (0.46 eV) stronger, and a height just over 7% lower, than those on graphite, against marks of 25% and 7%. It met our marks on 6 bond lengths in graphene's holes (1.2% off on average; 4 are EXAFS fits of N-doped carbon powders) and on adatoms' sites and magnetism (5 of 6 right, but not Co's site).", "known_errors": "The search can miss a lower path or minimum. A second one, with other random starts and twice the effort, moved 5 of 58 random cases' barriers by over 0.1 eV: one down by 0.4 eV (53%), and four up by 8 to 14%. Another learned potential led DFT to a barrier over 0.1 eV lower in 2 of 27 (by 4 to 5%), and to such a deeper minimum in 1 of 28 (by 7% of its binding). Cells about twice as large moved 10 barriers by 0.05 eV on average (1.5% of their mean, but 45% of the smallest), and their binding energies by up to 7%, though the cases that depend most on the k-mesh weren't among them. In 4 cases VASP, on the same structures, differed by up to 0.02 eV in the barrier (at most 8%) and up to 0.13 eV in the binding energy (29% of that one).", "definitions": "A minimum counts if the guest has pulled none of the sheet's atoms from its place, or else only where no other was found. A landing is the lowest such one that an atom dropped from that side relaxed into, which can lie within the sheet, or at which the proposed paths stopped at over 2.1 Å from the middle on that side, if the way from there has the same top. A barrier is the path's top over that landing, so it leaves out the energy to get away again afterwards. The binding energy is the free atom's and the empty sheet's, less that of the deepest minimum that counts, which needn't lie on the path. A height is over the sheet's middle plane, as that lies about the atom. The solid metal is α-Ga.", "empty_sheet": {"cell": "W27S54", "unstrained_lattice_constant_A": 3.17, "faces_are_alike": true, "widest_straight_channel_radius_to_the_nuclei_A": 1.83, "cell_moment_muB": {"r²SCAN+rVV10": 0.0, "HSE06+rVV10": 0.0, "rev-vdW-DF2": 0.0, "RPBE": 0.0}, "highest_filled_and_lowest_empty_level_from_the_upper_vacuum_eV": {"r²SCAN+rVV10": [-5.95, -3.98], "HSE06+rVV10": [-6.19, -3.83]}}, "free_atom_moment_muB": {"r²SCAN+rVV10": 1.0, "HSE06+rVV10": 1.0, "rev-vdW-DF2": 1.0, "RPBE": 1.0}, "energies": {"barrier_from_above_eV": {"r²SCAN+rVV10": 5.61, "HSE06+rVV10": 5.56, "rev-vdW-DF2": 5.87, "RPBE": 6.06}, "binding_energy_eV": {"r²SCAN+rVV10": 0.96, "HSE06+rVV10": 1.0, "rev-vdW-DF2": 0.89, "RPBE": 0.3}, "top_over_the_free_atom_eV": {"r²SCAN+rVV10": 4.65, "HSE06+rVV10": 4.55, "rev-vdW-DF2": 4.98, "RPBE": 5.76}, "deepest_minimum_over_the_solid_metal_eV": {"r²SCAN+rVV10": 2.07}, "top_over_the_solid_metal_eV": {"r²SCAN+rVV10": 7.68}}, "agreement": {"barrier_from_above": "The 4 functionals span 0.50 eV (9% of r²SCAN+rVV10's value), and agree on the sign.", "binding_energy": "The 4 functionals span 0.70 eV (73% of r²SCAN+rVV10's value), and agree on the sign.", "top_over_the_free_atom": "The 4 functionals span 1.21 eV (26% of r²SCAN+rVV10's value), and agree on the sign."}, "rates": {"about": "log₁₀ of the passages a second of an atom at the upper landing, by Arrhenius's law with an assumed, and not calculated, attempt frequency of 10¹³ per second. It leaves out getting away on the far side, and the atom's leaving by easier ways.", "at_100_C": {"r²SCAN+rVV10": -62.8, "HSE06+rVV10": -62.1, "rev-vdW-DF2": -66.3, "RPBE": -68.8, "spread_in_decades": 6.8}, "at_400_C": {"r²SCAN+rVV10": -29.0, "HSE06+rVV10": -28.6, "rev-vdW-DF2": -30.9, "RPBE": -32.4, "spread_in_decades": 3.7}}, "landing_from_above": {"height_A": 3.45, "nearest_neighbours_A": {"S": [2.66, 2.66, 2.66], "W": [3.44]}, "guest_hirshfeld_moment_muB": 0.0, "guest_bader_charge_e": 0.68, "largest_move_of_a_sheet_atom_A": 0.04, "cell_moment_muB": {"r²SCAN+rVV10": 1.0, "HSE06+rVV10": 1.0, "rev-vdW-DF2": 1.0, "RPBE": 1.0}, "about_the_moments": "On the finer k-mesh r²SCAN+rVV10 gives the cell 0.56 μB, so these moments, and the splitting of any levels, come partly from the coarser one.", "highest_filled_and_lowest_empty_level_from_the_upper_vacuum_eV": {"r²SCAN+rVV10": [-3.73, -3.66], "HSE06+rVV10": [-3.75, -3.5]}}, "top_of_the_path": {"height_A": 0.9, "nearest_neighbours_A": {"S": [2.12, 2.35], "W": [2.36, 2.58, 2.91]}, "guest_hirshfeld_moment_muB": 0.04, "guest_bader_charge_e": 0.74, "sheet_bonds_opened": ["S–W from 2.41 to 4.26 Å", "S–W from 2.41 to 3.22 Å"], "sheet_bonds_made": ["S–W from 3.98 to 2.63 Å", "S–W from 3.98 to 2.78 Å"], "largest_move_of_a_sheet_atom_A": 1.27, "cell_moment_muB": {"r²SCAN+rVV10": 1.0, "HSE06+rVV10": 1.0, "rev-vdW-DF2": 1.0, "RPBE": 1.0}, "highest_filled_and_lowest_empty_level_from_the_upper_vacuum_eV": {"r²SCAN+rVV10": [-5.12, -4.81], "HSE06+rVV10": [-5.38, -4.71]}, "energy_of_bending_the_sheet_alone_eV": 7.63}, "path": {"about": "From above to below, in r²SCAN+rVV10, without the finer mesh. Energies count from the landing from above, and the images' include the smearing's entropy.", "steps": [{"minimum_eV": 0.0, "height_A": 3.45, "nearest_neighbours_A": {"S": [2.66, 2.66, 2.66], "W": [3.44]}}, {"hop": "climbed", "top_eV": 5.66, "images_height_A": [3.45, 2.89, 2.12, 1.76, 1.33, 0.9, 0.29, -0.0], "images_eV": [0.0, 1.47, 3.35, 3.42, 4.58, 5.66, 5.24, 5.24], "images_cell_moment_muB": [1.0, 1.0, 1.0, 1.0, 1.0, 1.0, 1.0, 1.0]}, {"minimum_eV": 5.24, "height_A": -0.0, "nearest_neighbours_A": {"S": [2.19, 2.19], "W": [2.33, 2.67, 2.68]}}, {"hop": "a copy of another by symmetry", "top_eV": 5.66, "images_height_A": [0.0, -0.29, -0.9, -1.33, -1.76, -2.12, -2.89, -3.45], "images_eV": [5.24, 5.24, 5.66, 4.58, 3.42, 3.35, 1.47, 0.0], "images_cell_moment_muB": [1.0, 1.0, 1.0, 1.0, 1.0, 1.0, 1.0, 1.0]}, {"minimum_eV": 0.0, "height_A": -3.45, "nearest_neighbours_A": {"S": [2.66, 2.66, 2.66], "W": [3.44]}}], "higher_paths_tops_eV": [6.0, 6.25]}, "structures": {"about": "Cartesian positions in Å, from r²SCAN+rVV10, of the guest and of 24 of the sheet's atoms about its way.", "cell": [[14.265, 8.236, 0.0], [-14.265, 8.236, 0.0], [0.0, 0.0, 17.0]], "empty": ["W 3.17 1.83 0.00", "S -3.17 3.66 1.56", "S -3.17 3.66 -1.56", "W 0.00 1.83 0.00", "S 1.59 0.92 1.56", "S 1.59 0.92 -1.56", "W -1.58 4.58 0.00", "S 0.00 3.66 1.56", "S 0.00 3.66 -1.56", "W 1.59 4.58 0.00", "S 3.17 3.66 1.56", "S 3.17 3.66 -1.56", "W 0.00 -3.66 0.00", "W -1.58 -0.92 0.00", "S 0.00 -1.83 1.56", "S 0.00 -1.83 -1.56", "W 1.59 -0.92 0.00", "S 3.17 -1.83 1.56", "S 3.17 -1.83 -1.56", "S -3.17 -1.83 1.56", "S -3.17 -1.83 -1.56", "W -3.17 1.83 0.00", "S -1.58 0.92 1.56", "S -1.58 0.92 -1.56"], "landing_from_above": ["Ga 0.00 1.83 3.46", "W 3.19 1.85 0.01", "S -3.19 3.67 1.57", "S -3.17 3.66 -1.56", "W 0.00 1.83 0.02", "S 1.62 0.90 1.57", "S 1.58 0.92 -1.53", "W -1.61 4.58 0.01", "S 0.00 3.70 1.57", "S 0.00 3.66 -1.54", "W 1.61 4.58 0.01", "S 3.19 3.67 1.57", "S 3.17 3.66 -1.56", "W 0.00 -3.67 0.00", "W -1.58 -0.94 0.01", "S 0.00 -1.85 1.57", "S 0.00 -1.83 -1.56", "W 1.58 -0.94 0.01", "S 3.18 -1.84 1.56", "S 3.16 -1.83 -1.56", "S -3.18 -1.84 1.56", "S -3.17 -1.83 -1.56", "W -3.18 1.85 0.01", "S -1.62 0.90 1.57", "S -1.58 0.91 -1.53"], "top_of_the_path": ["Ga -0.27 0.93 1.08", "W 3.46 1.62 -0.08", "S -3.18 3.72 1.60", "S -3.17 3.58 -1.48", "W 1.09 2.49 -0.05", "S 1.98 0.77 1.73", "S 1.71 0.75 -1.56", "W -1.64 4.69 -0.01", "S -0.01 3.91 1.54", "S -0.02 3.85 -1.65", "W 1.51 4.97 -0.10", "S 3.00 3.60 1.38", "S 3.09 3.63 -1.61", "W -0.03 -3.68 0.07", "W -1.71 -1.04 0.24", "S 0.01 -1.95 1.72", "S -0.07 -1.80 -1.40", "W 1.64 -1.04 0.11", "S 3.28 -1.92 1.60", "S 3.16 -1.88 -1.54", "S -3.34 -1.98 1.68", "S -3.19 -1.81 -1.47", "W -3.31 1.79 0.18", "S -2.12 0.70 2.10", "S -1.55 0.97 -1.10"]}, "run_times": ["relaxation with r²SCAN+rVV10 in our DFT code (3 atoms): 5 s on 8 vCPUs (AMD EPYC).", "starting structures, relaxed by the learned potential PET-MAD-S 1.6 (81 atoms): 47 s on 4 vCPUs (AMD EPYC).", "r²SCAN+rVV10 relaxations in our DFT code, with searches for lower electronic states, 9 runs (81 to 82 atoms): 54 to 682 s each on 16 vCPUs (AMD EPYC, Intel Xeon).", "a search for resting places and paths, by the learned potential PET-MAD-S 1.6 (82 atoms): 1,215 s on 8 vCPUs (AMD EPYC).", "r²SCAN+rVV10 climbing elastic band in our DFT code, with a search for lower electronic states at its top, 3 runs (82 atoms): 1,232 to 2,401 s each on 16 vCPUs (AMD EPYC, Intel Xeon).", "single points in our DFT code, with searches for lower electronic states, by r²SCAN+rVV10, rev-vdW-DF2, RPBE, 4 runs (1 to 82 atoms): 283 to 1,263 s each on 16 vCPUs (AMD EPYC, Intel Xeon).", "HSE06+rVV10 single point in our DFT code, started from r²SCAN+rVV10's, with searches for lower electronic states, 4 runs (1 to 82 atoms): 24 to 44 s each on one H200.", "single points in our DFT code, with searches for lower electronic states, by r²SCAN+rVV10 (81 atoms): 198 s on 16 vCPUs (AMD EPYC).", "r²SCAN+rVV10 relaxation of the solid metal in our DFT code (4 atoms): 23 s on 8 vCPUs (AMD EPYC)."]}